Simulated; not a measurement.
{"material": "amorphous SiO₂/largely crystalline HfO₂ with an oxide layer of 75% La and 25% P", "family": "dipole layers between amorphous silica and largely crystalline hafnia", "design": {"dopant": "La", "codopant": "P", "share": 25}, "added_cations_1e14_per_cm2": {"La": 5.44, "P": 1.81}, "method": "Learned potentials made this structure. NEP89 quenched the two films, and PET-MAD relaxed them, and then, with every mass set to 25 u, melted the middle of the stack at 5000 K, held it at 3200 K for 4.5 ps, cooled it to 1400 K in 9 ps and then to 100 K, and relaxed it. r²SCAN at 500 eV (PAW, Γ point, dipole correction) then relaxed it for up to 12 steps, towards 0.12 eV/Å. Atoms tagged 0 stayed where the potentials put them, and those tagged 2 moved as one body. The undoped stacks' and crystalline oxides' values were calculated beforehand in the DFT code, with the same PAW files. A threshold shift is the vacuum step of a blank, which is the same stack with a layer of HfO₂, less this stack's. In trials with P alone, no chain of bonds joined the silica to the hafnia in 3 of 16 cells. The shift of such a cell is that of two separate faces with the oxide between them, and not of a bonded gate stack.", "check_against_measurements": "This method missed its check: for six elements, differences between mean shifts were 0.32 V off, where 0.25 was allowed and predicting no change gives 0.44. That supports a large change's direction, and not its size. The other quantities are unchecked. No measured shift was compared for P.", "limits": "There is no silicon channel, gate metal or fixed charge, and the layer was put at the interface by hand. The potentials have no explicit long-range electrostatics. PET-MAD's energies favour large dipoles more than r²SCAN's do, so it probably exaggerates differences between layers. The slab's free faces can set its gap. The melt's height is fixed by an assumed volume for each oxide, which the added thickness mostly repeats.", "note": "This is one small glass. Its step scatters from glass to glass by 0.6 to 1.2 V, depending on the layer, so only the mean of many is a prediction. A state's shares are as the DFT code divides it among the atoms, and another division would give other shares.", "zero_of_the_shifts": "The blank only adds HfO₂ to HfO₂, which should shift nothing, yet its vacuum step lies 0.26 ± 0.05 V from that of the stack with no layer, for an unknown cause. So the zero of these shifts is unsure by about that much, and those from the blank were mostly more negative than the measured ones.", "threshold_shift_of_all_cells_V": {"mean": -0.515, "standard_error": 0.074, "cells": 128, "mean_from_the_stack_with_no_layer": -0.25}, "r2SCAN": {"vacuum_step_hafnia_less_silica_eV": -1.088, "slab_gap_eV": 4.268, "highest_filled_state_shares": {"O": 0.96, "Si": 0.0, "Hf": 0.04, "La": 0.01, "P": 0.0}, "lowest_empty_state_shares": {"O": 0.4, "Si": 0.0, "Hf": 0.6, "La": 0.0, "P": 0.0}, "threshold_shift_V": -0.552, "largest_force_left_eV_per_angstrom": 0.048, "dopants": {"La": {"effective_coordination_number": 5.2, "oxygen_bond_angstrom": 2.423, "share_of_its_oxygens_on_Si": 0.48, "share_of_its_oxygens_on_Hf": 0.41}, "P": {"effective_coordination_number": 3.92, "oxygen_bond_angstrom": 1.542, "share_of_its_oxygens_on_Si": 0.38, "share_of_its_oxygens_on_Hf": 0.12}}, "Si_O_Si_bridges": 41, "oxygens_on_one_Si": 14, "O_O_bonds": 0}, "HSE06_on_that_structure": {"vacuum_step_hafnia_less_silica_eV": -1.244, "slab_gap_eV": 5.304}, "structure_from_the_learned_potentials": {"cell_angstrom": [10.5, 10.5, 30.0], "elements": "O O Si O Si O Si O O O O Si O Si O O Si O O O O O O Si O O O O Si O O O Si Si Si O O Si O O Si O Si O O Si Si O O Si O Si Si O Si Si O O O O O O O O O O O Si O O Si Si O O Hf Hf O O O Hf Hf O O O O Hf Hf O Hf O Hf Hf O O O O O O O Hf Hf O O O O O O O O O Hf Hf O O O Hf Hf O O Hf O Hf O O O O Hf O Hf Hf O Hf Hf O O O O O Hf O Hf O O O O La O O O La O La O La O O P O La O P O La O O O", "tags": "0000110011101101010100000011000010000101101100111010111101000110010010101112212211121221222121112122111121111221121212222122211122211222121212211111111111111111111111", "positions_angstrom": [[2.664, 7.051, 7.641], [5.564, 3.476, 8.113], [6.219, 0.589, 7.143], [2.446, 10.055, 9.053], [3.338, 4.16, 15.274], [6.859, 10.187, 10.409], [6.163, 3.412, 6.612], [1.375, 8.033, 5.608], [4.471, 9.419, 13.108], [7.004, 6.618, 10.519], [7.722, 6.205, 13.247], [8.824, 4.387, 7.43], [6.144, 4.467, 12.186], [5.463, 3.048, 11.598], [7.292, 1.156, 8.255], [0.978, 5.912, 11.86], [5.41, 6.345, 6.119], [4.028, 7.236, 9.898], [6.736, 7.254, 5.809], [0.273, 10.363, 10.238], [0.376, 8.959, 7.86], [8.032, 5.595, 8.11], [9.531, 3.603, 8.67], [0.558, 3.048, 8.692], [3.46, 4.846, 8.691], [6.916, 9.828, 6.408], [2.623, 4.489, 13.751], [6.543, 2.299, 10.648], [0.179, 8.973, 6.262], [4.008, 6.889, 5.425], [3.392, 2.081, 8.713], [5.607, 4.732, 5.795], [1.215, 5.188, 13.309], [7.649, 8.38, 6.6], [3.836, 6.4, 8.568], [9.908, 4.815, 6.29], [5.872, 1.86, 6.146], [10.45, 1.334, 10.783], [5.21, 6.528, 7.717], [1.223, 7.989, 10.224], [10.456, 2.404, 13.602], [7.77, 8.082, 8.211], [6.637, 6.045, 12.088], [9.536, 6.704, 9.949], [9.162, 8.438, 5.963], [3.307, 0.58, 8.09], [8.078, 6.778, 9.228], [0.415, 1.446, 12.351], [8.825, 2.124, 13.694], [0.934, 4.253, 6.184], [0.064, 4.028, 13.398], [4.21, 3.451, 8.976], [7.399, 1.119, 9.929], [4.737, 2.07, 12.633], [1.031, 9.296, 9.301], [4.682, 7.95, 13.796], [0.987, 2.714, 5.563], [4.352, 3.573, 10.563], [1.383, 4.032, 7.714], [1.86, 5.415, 5.551], [4.829, 0.07, 7.839], [0.852, 2.601, 10.211], [8.898, 1.507, 10.454], [2.594, 0.757, 6.635], [7.766, 3.491, 6.631], [4.639, 5.124, 15.501], [0.278, 0.039, 5.755], [2.464, 6.873, 6.021], [5.396, 7.11, 12.504], [0.528, 1.597, 7.944], [0.134, 7.141, 11.11], [1.073, 1.298, 6.414], [9.548, 5.354, 18.326], [2.646, 2.935, 20.288], [9.958, 5.097, 20.234], [2.494, 8.702, 24.155], [1.023, 8.706, 22.761], [1.431, 1.306, 18.042], [8.994, 8.714, 22.554], [2.495, 1.701, 24.154], [6.41, 9.828, 19.139], [7.975, 3.924, 20.056], [6.741, 7.94, 18.599], [1.348, 10.454, 24.575], [6.427, 0.039, 17.342], [2.494, 5.199, 24.152], [10.411, 3.452, 23.039], [9.745, 2.0, 18.964], [7.748, 5.204, 24.139], [3.792, 6.951, 24.524], [5.157, 6.953, 23.049], [4.322, 1.683, 20.379], [3.791, 10.452, 24.53], [2.182, 4.29, 16.376], [10.005, 7.015, 20.892], [5.451, 7.764, 15.17], [8.994, 1.703, 22.557], [6.688, 1.632, 14.905], [1.026, 5.201, 22.756], [5.155, 10.453, 23.051], [3.281, 4.984, 20.419], [6.115, 3.085, 17.21], [6.783, 5.473, 17.646], [4.15, 9.014, 18.665], [3.74, 8.707, 22.569], [10.377, 3.224, 20.997], [9.494, 8.404, 18.261], [5.029, 3.588, 20.883], [6.45, 1.804, 19.69], [6.27, 8.704, 22.755], [5.158, 3.452, 23.048], [8.421, 1.862, 20.382], [4.209, 1.347, 18.334], [6.272, 1.701, 22.762], [1.493, 8.714, 19.594], [10.413, 6.953, 23.037], [3.265, 8.788, 20.491], [9.045, 6.956, 24.507], [6.602, 10.451, 24.573], [7.747, 8.704, 24.14], [8.998, 5.205, 22.554], [8.339, 6.863, 17.762], [1.347, 3.453, 24.575], [9.043, 10.456, 24.517], [3.744, 1.7, 22.568], [2.681, 0.363, 20.198], [1.054, 1.692, 20.051], [10.496, 0.187, 20.939], [7.749, 1.702, 24.145], [10.409, 10.456, 23.042], [3.792, 3.448, 24.524], [2.857, 10.45, 17.866], [6.229, 3.942, 18.994], [6.272, 5.204, 22.754], [6.603, 3.456, 24.57], [1.35, 6.95, 24.57], [8.15, 10.238, 20.022], [9.042, 3.454, 24.51], [10.01, 8.864, 20.06], [3.744, 5.199, 22.568], [5.329, 1.428, 16.509], [1.026, 1.704, 22.76], [6.604, 6.955, 24.568], [5.073, 10.249, 20.855], [0.891, 1.979, 14.823], [0.324, 3.143, 16.972], [8.431, 6.64, 15.84], [3.641, 0.126, 16.063], [4.439, 4.996, 18.802], [9.124, 8.199, 14.259], [3.938, 2.623, 15.258], [3.139, 0.969, 13.823], [3.995, 6.94, 20.705], [5.064, 8.938, 10.771], [8.648, 0.001, 15.042], [1.086, 8.823, 14.683], [1.922, 7.584, 14.914], [9.903, 8.013, 12.221], [6.931, 4.73, 15.344], [8.718, 2.416, 16.099], [8.217, 1.446, 15.012], [0.932, 6.373, 14.482], [4.691, 6.918, 17.335], [1.413, 5.239, 19.868], [3.09, 7.402, 13.881], [2.475, 7.473, 16.313]]}, "structure_after_r2SCAN": {"cell_angstrom": [10.5, 10.5, 30.0], "elements": "O O Si O Si O Si O O O O Si O Si O O Si O O O O O O Si O O O O Si O O O Si Si Si O O Si O O Si O Si O O Si Si O O Si O Si Si O Si Si O O O O O O O O O O O Si O O Si Si O O Hf Hf O O O Hf Hf O O O O Hf Hf O Hf O Hf Hf O O O O O O O Hf Hf O O O O O O O O O Hf Hf O O O Hf Hf O O Hf O Hf O O O O Hf O Hf Hf O Hf Hf O O O O O Hf O Hf O O O O La O O O La O La O La O O P O La O P O La O O O", "tags": "0000110011101101010100000011000010000101101100111010111101000110010010101112212211121221222121112122111121111221121212222122211122211222121212211111111111111111111111", "positions_angstrom": [[2.664, 7.051, 7.641], [5.564, 3.476, 8.113], [6.219, 0.589, 7.143], [2.446, 10.055, 9.053], [3.358, 4.131, 15.026], [6.958, 10.203, 10.429], [6.163, 3.412, 6.612], [1.375, 8.033, 5.608], [4.404, 9.389, 12.911], [6.956, 6.593, 10.451], [7.702, 6.241, 13.12], [8.824, 4.387, 7.43], [6.143, 4.431, 12.202], [5.487, 3.018, 11.557], [7.292, 1.156, 8.255], [0.958, 5.891, 11.742], [5.41, 6.345, 6.119], [4.007, 7.244, 9.886], [6.736, 7.254, 5.809], [0.285, 10.334, 10.224], [0.376, 8.959, 7.86], [8.032, 5.595, 8.11], [9.531, 3.603, 8.67], [0.558, 3.048, 8.692], [3.46, 4.846, 8.691], [6.916, 9.828, 6.408], [2.632, 4.469, 13.525], [6.601, 2.339, 10.596], [0.179, 8.973, 6.262], [4.008, 6.889, 5.425], [3.392, 2.081, 8.713], [5.607, 4.732, 5.795], [1.21, 5.176, 13.179], [7.649, 8.38, 6.6], [3.836, 6.4, 8.568], [9.908, 4.815, 6.29], [5.872, 1.86, 6.146], [10.494, 1.318, 10.732], [5.21, 6.528, 7.717], [1.235, 7.959, 10.175], [10.471, 2.404, 13.471], [7.77, 8.082, 8.211], [6.585, 6.029, 12.012], [9.52, 6.702, 9.911], [9.162, 8.438, 5.963], [3.307, 0.58, 8.09], [8.066, 6.776, 9.211], [0.517, 1.414, 12.279], [8.85, 2.089, 13.427], [0.934, 4.253, 6.184], [0.054, 4.02, 13.274], [4.21, 3.451, 8.976], [7.447, 1.136, 9.918], [4.737, 1.953, 12.475], [1.044, 9.275, 9.288], [4.6, 7.939, 13.649], [0.987, 2.714, 5.563], [4.385, 3.602, 10.547], [1.383, 4.032, 7.714], [1.86, 5.415, 5.551], [4.829, 0.07, 7.839], [0.895, 2.598, 10.189], [8.953, 1.533, 10.405], [2.594, 0.757, 6.635], [7.766, 3.491, 6.631], [4.659, 5.091, 15.227], [0.278, 0.039, 5.755], [2.464, 6.873, 6.021], [5.329, 7.064, 12.404], [0.528, 1.597, 7.944], [0.126, 7.138, 11.052], [1.073, 1.298, 6.414], [9.515, 5.23, 18.014], [2.616, 2.814, 19.991], [9.907, 4.964, 19.916], [2.455, 8.584, 23.815], [0.985, 8.587, 22.422], [1.452, 1.261, 17.729], [8.956, 8.595, 22.214], [2.457, 1.582, 23.814], [6.357, 9.789, 18.78], [7.953, 3.804, 19.758], [6.695, 7.888, 18.316], [1.31, 10.336, 24.236], [6.429, -0.029, 16.974], [2.456, 5.08, 23.812], [10.373, 3.334, 22.699], [9.724, 1.899, 18.624], [7.71, 5.086, 23.799], [3.754, 6.833, 24.185], [5.119, 6.835, 22.709], [4.292, 1.567, 20.042], [3.753, 10.334, 24.19], [2.218, 4.3, 16.136], [9.938, 6.88, 20.559], [5.373, 7.817, 15.021], [8.956, 1.585, 22.217], [6.696, 1.678, 14.616], [0.988, 5.083, 22.416], [5.117, 10.334, 22.712], [3.228, 4.849, 20.075], [6.09, 3.001, 16.914], [6.759, 5.386, 17.43], [4.107, 8.942, 18.336], [3.702, 8.588, 22.229], [10.346, 3.091, 20.666], [9.46, 8.322, 17.968], [5.0, 3.472, 20.561], [6.422, 1.686, 19.36], [6.231, 8.586, 22.416], [5.12, 3.334, 22.709], [8.41, 1.732, 20.048], [4.205, 1.222, 18.011], [6.234, 1.583, 22.422], [1.425, 8.583, 19.353], [10.375, 6.835, 22.698], [3.223, 8.679, 20.154], [9.006, 6.838, 24.167], [6.563, 10.333, 24.234], [7.708, 8.586, 23.801], [8.959, 5.087, 22.214], [8.293, 6.772, 17.536], [1.309, 3.335, 24.236], [9.005, 10.338, 24.178], [3.706, 1.582, 22.228], [2.644, 0.247, 19.849], [1.033, 1.571, 19.723], [10.435, 0.093, 20.606], [7.711, 1.584, 23.805], [10.371, 10.338, 22.702], [3.754, 3.33, 24.185], [2.812, 10.353, 17.514], [6.202, 3.831, 18.697], [6.234, 5.086, 22.415], [6.564, 3.338, 24.23], [1.312, 6.832, 24.23], [8.1, 10.132, 19.696], [9.004, 3.336, 24.17], [9.94, 8.752, 19.769], [3.705, 5.081, 22.229], [5.302, 1.368, 16.187], [0.987, 1.586, 22.42], [6.565, 6.837, 24.229], [5.032, 10.146, 20.533], [0.872, 1.974, 14.709], [0.345, 3.2, 16.774], [8.385, 6.612, 15.633], [3.604, 0.071, 15.729], [4.383, 4.831, 18.477], [9.048, 8.253, 14.145], [3.915, 2.588, 15.001], [3.024, 0.928, 13.591], [3.94, 6.818, 20.32], [5.129, 8.944, 10.678], [8.667, 0.085, 14.918], [1.006, 8.798, 14.551], [1.856, 7.57, 14.785], [9.91, 8.038, 12.14], [6.95, 4.646, 15.091], [8.688, 2.589, 15.777], [8.217, 1.51, 14.772], [0.913, 6.328, 14.371], [4.656, 6.821, 17.11], [1.36, 5.073, 19.493], [3.016, 7.401, 13.741], [2.417, 7.5, 16.183]]}, "run_times": ["melt and quench of 2 cells with the learned potential PET-MAD, 64 runs (166 atoms): 2,518 to 6,995 s each on 4 vCPUs (AMD EPYC, Intel Xeon).", "r²SCAN relaxation, 128 runs (166 atoms): 120 to 967 s each on 16 vCPUs (AMD EPYC, Intel Xeon).", "HSE06 single point, 4 runs (166 atoms): 465 to 1,938 s each on 16 vCPUs (AMD EPYC, Intel Xeon)."]}